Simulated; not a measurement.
{"formula": "CeCuCd", "space_group": "P-62m", "property": "a calculation that gave no result", "of": {"calculation": "magnetocrystalline anisotropy", "settings": {"functional": "r2SCAN", "self-consistent": false}}, "method": {"name": "magnetocrystalline anisotropy, for the crystal as relaxed in r²SCAN", "program": "dft"}, "notes": ["The remaining notes are on the crystal's structure and ground state.", "r²SCAN leaves the 4f electron of trivalent Ce at the Fermi level, which can make an insulator a metal. A partly filled 4f shell has several states in r²SCAN, and a calculation can end in one that is up to 0.1 eV per atom above the lowest.", "r²SCAN can give a metal moments that are too large, or that the real one lacks, and can choose the wrong order."], "caution": "The crystal's structure or ground state is in some doubt; see the notes after the results.", "structure": {"cell": {"a": 7.598, "c": 4.057}, "sites": [["Ce", "3f", 0.4163, 0, 0], ["Cu", "1a", 0, 0, 0], ["Cu", "2d", "1/3", "2/3", 0.5], ["Cd", "3g", 0.758, 0, 0.5]], "relaxed_in": "r²SCAN", "starting_structure": "a calculated one from the Materials Project"}, "ground_state": {"method": "r²SCAN", "program": "dft", "energy_above_hull_meV_per_atom": 23, "magnetic_order": "ferromagnetic", "kind_of_order_is_decided_in_this_method": false}, "notes_on_the_results": {"notes": ["The anisotropy is not settled, since the spins' response to spin–orbit coupling could not be solved.", "The remaining notes are on the crystal's structure and ground state.", "Learned potentials relaxed some other structures of this formula and put them higher, and DFT didn't calculate them, so one may still be lower.", "The magnetic order is undecided, since the lowest states are too close to rank with confidence.", "The magnetic order is in doubt, since the runs that ranked the orders may have filled the orbitals differently."]}, "run_times": {"this_calculation": ["r²SCAN single point with force-theorem magnetic anisotropy, stopped by an error (9 atoms, 225 k-points, spin-polarised): 88 s on 16 vCPUs (AMD EPYC)."]}}